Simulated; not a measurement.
{"formula": "BaAl4Se7", "space_group": "Pc", "property": "surface energy and band edges", "of": {"face": "(0 1 0)", "termination": "Se (out of 3 Se), with Se at 0.08 Å beneath it as cut"}, "method": {"name": "r²SCAN+rVV10 on a slab, with HSE06 for the band edges that are marked so", "program": "dft", "known_error": "In our tests on ten faces, ionisation energies were on average 0.4 eV off in HSE06 and 0.8 in r²SCAN, and up to 1.1 and 1.7 too low (MgO), and seven faces' affinities 0.3 and 0.4 eV off on average, and up to 0.9 and 1.2; the surface energy is untested."}, "notes": ["The band edges are the crystal's own, and leave out the face's states in the gap.", "The cut shares one plane's atoms unevenly between the two sides, and a face that ends in a whole plane can have very different values.", "The slab is bare and stoichiometric. A learned potential (PET-OMat) chose its cut and starting positions, from which r²SCAN+rVV10 relaxed it, with its middle held. A reconstruction may have been missed.", "The remaining notes are on the crystal's structure and ground state.", "The gap in r²SCAN+rVV10 is typically 20 to 30% too narrow, by our tests."], "caution": "Some of these results are doubtful; see the notes after them.", "values": {"surface_energy_J_per_m2": 0.63, "ionisation_energy_eV": 6.38, "electron_affinity_eV": 3.49, "ionisation_energy_hse06_eV": 6.7, "electron_affinity_hse06_eV": 3.36, "gap_at_face_eV": 2.22, "filled_surface_states_above_valence_top_eV": 0.49, "empty_surface_states_below_conduction_bottom_eV": 0.17, "tensile_surface_stress_averaged_over_directions_N_per_m": 0.4, "outer_atoms_move_out_from_slab_middle_A": {"Se": 0.21}}, "structure": {"cell": {"a": 7.652, "b": 6.523, "c": 14.704, "beta": 121.17}, "sites": [["Ba", "2a", 0, 0.1444, 0], ["Al", "2a", 0.0739, 0.3452, 0.3184], ["Al", "2a", 0.3296, 0.1345, 0.8209], ["Al", "2a", 0.559, 0.338, 0.3051], ["Al", "2a", 0.5652, 0.4882, 0.0445], ["Se", "2a", 0.0025, -0.0003, 0.2673], ["Se", "2a", 0.2393, 0.394, 0.5025], ["Se", "2a", 0.2402, 0.4791, 0.739], ["Se", "2a", 0.4703, 0.0125, 0.2253], ["Se", "2a", 0.5596, 0.1358, 0.0061], ["Se", "2a", 0.7481, 0.4745, 0.7401], ["Se", "2a", 0.7788, 0.3522, 0.4913]], "relaxed_in": "r²SCAN+rVV10", "starting_structure": "a measured one from the Crystallography Open Database", "slab": {"atoms": 72, "thickness_A": 19.6, "surface_cell": {"a": 7.65, "b": 12.58, "gamma": 89.8}}}, "ground_state": {"method": "r²SCAN+rVV10", "program": "dft", "energy_above_hull_meV_per_atom": 14, "magnetic_order": "none"}, "notes_on_the_results": {"notes": ["Relaxing forms new Al–Se bonds of 2.43 Å in place of severed ones.", "It moves Se atoms by up to 1.8 Å, so the values are of a face that has rearranged, and may no longer end as it was cut.", "The cut breaks 4.2 Al–Se (2.35 to 2.37 Å) and 2.1 Ba–Se (3.63 Å) bonds per nm², besides 6.2 Ba–Se (3.95 to 4.10 Å) contacts, for the two new faces together.", "Another cut of this face, which the learned potential puts about as low or lower, wasn't calculated to the end or failed a check."]}, "run_times": {"this_property": ["The learned potential PET-OMat, first guess at the structure, which DFT may not use (24 atoms): 13 s on 4 vCPUs (AMD EPYC).", "The learned potential PET-OMat, screening and relaxations of candidate slabs, 7 runs: from 85 s (at most 128 atoms, 1 face) to 4.5 min (at most 128 atoms, 12 faces) on 16 vCPUs, summing to 18 min.", "r²SCAN+rVV10 single point, 35 runs: from 13 s (24 atoms, 24 k-points) to 14 min (144 atoms, 16 k-points, cell with vacuum) on 16 vCPUs (AMD EPYC), summing to 79 min.", "r²SCAN+rVV10 relaxation in a fixed cell, 6 runs (cell with vacuum): from 53 s (48 atoms, 6 k-points, 6 steps) to 4.2 min (72 atoms, 15 k-points, 6 steps) on 16 vCPUs (AMD EPYC), summing to 11 min.", "r²SCAN+rVV10 single point with band energies, 2 runs (72 atoms, bands at 17 k-points, cell with vacuum): 3.2 min (6 k-points) and 6.0 min (32 k-points) on 16 vCPUs (AMD EPYC).", "r²SCAN+rVV10 single point with band energies (24 atoms, 18 k-points, bands at 1 k-point): 26 s on 4 vCPUs (AMD EPYC).", "HSE06 single point with band energies (24 atoms, 18 k-points, bands at 2 k-points): 67 s on 32 vCPUs (AMD EPYC).", "HSE06 single point, 2 runs (48 atoms, cell with vacuum): 69 s (2 k-points) and 6.1 min (6 k-points) on 16 vCPUs (AMD EPYC).", "Together these used 34 vCPU-hours.", "These runs were for 9 cuts of its faces together."]}}